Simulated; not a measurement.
{"formula": "Ta2NbGe6", "space_group": "C222", "property": "Bader charges", "method": {"name": "r²SCAN, with Bader's analysis of the density", "program": "our DFT code", "known_error": "In our tests on over 100 crystals, our DFT code's and VASP's mean charges of an element differed by 0.01 e in the median, and by about 0.3 e at most, in perchlorates, where our DFT code's match a calculation with all the electrons."}, "notes": ["A Bader charge is not an oxidation state: in a salt it's usually smaller, and in an alloy it also counts how the atoms share the space.", "Our own script averages the atoms' charges, and gives any maximum of the density on a bond between two like atoms of a non-metal or metalloid to those atoms.", "Electrons between the atoms, as in an electride, count as an atom's unless the density has a maximum there.", "The values leave out spin–orbit coupling."], "values": {"mean_charges_e": {"Ta": 1.03, "Nb": 0.98, "Ge": -0.51}, "mean_basin_volumes_Å3": {"Ta": 14.9, "Nb": 14.4, "Ge": 16.7}}, "structure": {"cell": {"a": 4.973, "b": 8.608, "c": 6.757}, "sites": [["Ta", "4k", 0.25, 0.25, 0.6655], ["Nb", "2a", 0, 0, 0], ["Ge", "4g", 0, 0.3361, 0], ["Ge", "8l", 0.2454, 0.4187, 0.3331]], "relaxed_in": "r²SCAN", "starting_structure": "a calculated one from the Alexandria database"}, "ground_state": {"method": "r²SCAN", "program": "our DFT code", "energy_above_hull_meV_per_atom": 17, "magnetic_order": "none"}, "run_times": {"this_property": ["Our DFT code, r²SCAN single point with Bader charges (9 atoms, 600 k-points): 37 s on 4 vCPUs (AMD EPYC)."]}}